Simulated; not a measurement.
{"formula": "TmPdIn", "space_group": "P-62m", "property": "plasma frequency and Fermi velocity", "method": {"name": "r²SCAN", "program": "Our DFT code and BoltzTraP2 26.3.1", "known_error": "In our tests on 28 metals, its plasma frequencies missed the measured ones by 13% in the median and were mostly too high, most of all in the magnets Fe and FeSn, at 1.7 and 2.6 times the measured."}, "notes": ["BoltzTraP2 interpolated the bands from 594 irreducible k-points. The sums over the Fermi surface are at 300 K, without spin–orbit coupling. The plasma frequency is Drude's, unscreened. All electrons are taken to have one mean free path λ, which isn't calculated. Correlations that make electrons heavier are left out.", "The remaining notes are on the crystal's structure and ground state.", "Tm is calculated as trivalent, with its 4f electrons held in the core, so their moment and levels are left out. Its PAW file is pslibrary's, regenerated with an added f projector that was set by agreement with VASP."], "caution": "The crystal's structure or ground state is in some doubt; see the notes after the results.", "values": {"plasma_frequency_eV": 3.95, "rms_fermi_velocity_1e5_m_per_s": 4.18, "resistivity_times_mean_free_path_1e-16_ohm_m2": 15.8, "lowest_plasma_frequency_eV": 3.06, "highest_plasma_frequency_eV": 5.31, "resistivity_times_mean_free_path_along_best_axis_1e-16_ohm_m2": 9.33, "resistivity_times_mean_free_path_along_worst_axis_1e-16_ohm_m2": 24.0}, "structure": {"cell": {"a": 7.622, "c": 3.757}, "sites": [["Tm", "3f", 0.4071, 0, 0], ["Pd", "1a", 0, 0, 0], ["Pd", "2d", "1/3", "2/3", 0.5], ["In", "3g", 0.7387, 0, 0.5]], "relaxed_in": "r²SCAN", "starting_structure": "a calculated one from the Materials Project"}, "ground_state": {"method": "r²SCAN", "program": "our DFT code", "energy_above_hull_meV_per_atom": 0, "magnetic_order_without_4f_moments": "none"}, "notes_on_the_results": {"notes": ["The plasma frequency is 3.06 eV in the ab plane and 5.31 along c, with a root mean square of 3.95. On their own k-mesh, these sums have 0.72 states per eV and atom at the Fermi level.", "The resistivity times λ is 24.0 × 10⁻¹⁶ Ω m² in the ab plane and 9.33 along c, with a harmonic mean of 15.8.", "The remaining notes are on the crystal's structure and ground state.", "Learned potentials relaxed some other structures of this formula and put them higher, and DFT didn't calculate them, so one may still be lower."]}, "run_times": {"this_property": ["Our DFT code, r²SCAN single point with band energies (9 atoms, 275 k-points, bands at 49 k-points): 26 s on 4 vCPUs (AMD EPYC).", "Our DFT code, r²SCAN single point with band energies, 6 runs (9 atoms, 275 k-points): from 13 s (bands at 120 k-points) to 29 s (bands at 594 k-points) on 16 vCPUs (AMD EPYC), summing to 2.1 min.", "BoltzTraP2, band interpolation and Boltzmann transport, 4 runs (9 atoms, 6 bands): from 7 s (49 irreducible k-points) to 10 s (594 irreducible k-points) on 4 vCPUs (AMD EPYC), summing to 34 s.", "Together these used 38 vCPU-minutes."]}}